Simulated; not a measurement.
{"formula": "Pd2Pt9Sb", "space_group": "P4/mmm", "property": "orbital make-up of the electronic states", "method": {"name": "r²SCAN, with Löwdin's projections of the states", "program": "our DFT code", "known_error": "In our tests on 61 crystals, our DFT code and VASP agreed within 0.05 eV on a centre and 1 point on a share nine times in ten, but another choice of orbitals often changes a share by 10 to 60% of itself, and typically moves a centre by 0.1 eV, or by 0.3 for an early metal's d and 0.7 for a metal's p."}, "notes": ["Our DFT code projects the states on free atoms' orbitals, made orthogonal by Löwdin's method, and our own script averages over energy, so counts and shares are approximate.", "A shell's centre is the mean energy of the middle 80% of its filled states, over all its element's atoms, and its marks are the means around their 10% and 90% points. Its count includes its share of the bonds, so a formally empty shell has one too.", "Energies are from the Fermi level, and states are counted down to −12 eV, or −17 for Sb 5s and Sb 5p. A shell may have gaps between its marks, so its centre is a mean and needn't be a level. Weight in a distant band can pull a mark far out, and the centre too.", "Densities of states are of both spins, and are converged to about 5%, except beside narrow peaks and in dips. Those at the Fermi level are averaged over about 0.1 eV, so beside a steep edge they take in its tail.", "The rest of the states lies in shells that aren't named, such as most elements' outer s, or in no orbital, as between the atoms. Most metals' empty p shells aren't projected on, so their neighbours' counts and shares take in part of that weight.", "These states are calculated without spin–orbit coupling, which would split Pt 5d and Sb 5p."], "values": {"filled_shells": {"Pd 4d": {"electrons_per_atom": 9.3, "centre_eV": -2.68, "lower_mark_eV": -5.4, "upper_mark_eV": -0.5}, "Pt 5d": {"electrons_per_atom": 9.0, "centre_eV": -3.33, "lower_mark_eV": -5.9, "upper_mark_eV": -0.7}, "Sb 5s": {"electrons_per_atom": 1.6, "centre_eV": -10.52, "lower_mark_eV": -12.6, "upper_mark_eV": -1.9}, "Sb 5p": {"electrons_per_atom": 3.0, "centre_eV": -5.97, "lower_mark_eV": -8.1, "upper_mark_eV": -2.1}}, "states_at_the_fermi_level_per_eV_per_atom": 1.27, "mean_states_per_eV_per_atom_in_ranges_from_the_fermi_level": {"−1.5 to 0 eV": 1.25, "−0.3 to 0 eV": 1.53, "0 to 0.3 eV": 0.92, "0 to 1.5 eV": 0.49}, "shares_at_the_fermi_level_percent": {"Pt 5d": 74, "Pd 4d": 20, "Sb 5p": 1, "Sb 5s": 1, "the rest": 4}, "states_at_the_fermi_level_per_eV_per_atom_of_its_element": {"Pd 4d": 1.52, "Pt 5d": 1.26, "Sb 5s": 0.16, "Sb 5p": 0.17}}, "structure": {"cell": {"a": 3.995, "c": 11.739}, "sites": [["Pd", "2g", 0, 0, 0.3378], ["Pt", "1c", 0.5, 0.5, 0], ["Pt", "2e", 0, 0.5, 0.5], ["Pt", "2h", 0.5, 0.5, 0.3359], ["Pt", "4i", 0, 0.5, 0.1706], ["Sb", "1a", 0, 0, 0]], "relaxed_in": "r²SCAN", "starting_structure": "a calculated one from the Alexandria database"}, "ground_state": {"method": "r²SCAN", "program": "our DFT code", "energy_above_hull_meV_per_atom": 52, "magnetic_order": "none"}, "notes_on_the_results": {"notes": ["Within 1.5 eV of the Fermi level the density of states, per eV and atom and averaged over about 0.1 eV, is highest (1.55) at −0.15 eV. Within 1.5 eV of the Fermi level it is lowest (0.22) at +1.15 eV."]}, "run_times": {"this_property": ["Our DFT code, r²SCAN single point with density of states (12 atoms, 243 k-points, 1,734-point k-mesh for the density of states): 15 s on 16 vCPUs (AMD EPYC)."]}}